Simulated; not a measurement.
{"title": "Dissociative adsorption, on bare Cu(111): B₂H₆ dissociates at its B–H bond", "sort": "dissociative adsorption", "process": "Steps of this sort occur in chemical vapour and atomic layer deposition. These molecules and this surface are one of many combinations that were calculated for comparison, and need not be a working process.", "equation": "B₂H₆ → H* + B₂H₅*", "notation": "A star marks what is bound to the surface.", "surface": "bare Cu(111)", "molecules": ["B₂H₆, diborane"], "series": [{"series": "on several surfaces: B₂H₆ dissociates at its B–H bond", "what_changes": "the surface", "here": "bare Cu(111)"}], "method": {"slab": "The slab was cut from the bulk crystal, with 4 atomic layers. The lowest 2 are held at the bulk's places. The cell has r²SCAN+rVV10's own lattice constants. For this record DFT relaxed all but the 32 held atoms of the slab's 64 (Cu₆₄), in a periodic cell of 10.07 by 10.07 Å at 120° (0.88 nm²) that is 22.5 Å high.", "dft": "Plane-wave PAW DFT in our DFT code, with a cutoff of 510 eV (around which the plane waves fade out), a 4×4 mesh of k-points shifted from Γ by 0.5 and 0.5 of a step, Gaussian smearing of 0.2 eV and a dipole correction. Each gas is one molecule in a box, at the same cutoff. Structures were converged on r²SCAN+rVV10's own forces, to 0.03 eV/Å unless a doubt says otherwise, by our optimiser, in which a learned potential only chooses the next point. Each energy is then a single point with a search for lower electronic states, magnetic ones included. The values in rev-vdW-DF2 and RPBE are such single points on r²SCAN+rVV10's structures, and not those methods' own minima or saddles. RPBE has no dispersion term, so can put a state that dispersion binds, as it does a large adsorbed molecule, far too high.", "search": "Paths were searched with the potential PET-MAD (PET-MAD-S 1.6, learned from r²SCAN without spin), with D3(BJ) added. From 2 choices of reacting atoms it relaxed 219 poses with the bonds half made, tried to climb from 31 of them to saddles, and drove the bonds from 20 other starts, and found 18 paths, repeats included. The choices were of these sorts: over one Cu atom; with the molecule's B brought to a Cu atom bonded to nine Cu, and its H to a Cu atom bonded to nine Cu. A second learned potential made 152 further searches for saddles and relaxed 200 poses of the adsorbed gas. 5 of the lowest paths were then tried in DFT. The record gives one that runs downhill from the gas if there is one, and otherwise the lowest, preferring those without side reactions. Each saddle has a negative curvature in DFT, and was followed down on both sides. A lower path, or another reaction altogether, may exist. Any barrier between the gas and the path's start wasn't searched for in DFT.", "zero_point_terms": "They are harmonic, from the vibrations of 9 atoms at and around the reacting bonds, with all the others held. Each is for r²SCAN+rVV10's own states, and needn't suit a method whose value is between others.", "warnings": "The optimiser's points go through the program's interface for dynamics, which can warn of a trajectory's energy whenever the search jumps to an unrelated structure. A real change of electronic state at a given structure shows against its single point, and is then listed as a doubt."}, "known_errors": ["This sort of step missed our check against measurements. Against 10 barriers from the gas to the dissociation of H₂, CH₄ and NH₃ on elemental metals, derived from experiments, r²SCAN+rVV10 was off by 0.34 eV on average (55% of their mean size), and too low in 9. Of 24 differences over 0.3 eV between those cases, r²SCAN+rVV10 had the right sign in 24, and was off by 0.26 eV (35%) on average. Most of the references are for a rigid face, where ours relaxes. That of H₂ on Ru is on the way in from the gas, where ours is a later saddle. No precursor was checked.", "In 97 random steps of this kind, searched with one potential, a second search with twice the tries found a path more than 0.1 eV lower, or one with no barrier, in 16, where barriers averaged 0.9 eV. Three slower ones hadn't ended, and neither search can find a mechanism that wasn't among its routes.", "On our structures, mostly of non-metals, VASP's single points repeated 133 of r²SCAN+rVV10's barriers to 0.008 eV on average (1% of their mean size), and 159 reaction energies to 0.012 eV (1%). A finer k-mesh moved such values by under 0.01 eV on average (under 1%), and by 0.17 eV at most.", "Energies are electronic ones, extrapolated to no smearing, with no zero-point, thermal or entropy terms and no spin–orbit coupling. They hold for this slab and coverage, and the slab's size wasn't varied for this case."], "reacting_bonds": {"site_and_mechanism": "over one Cu atom", "bonds_to_break": ["B65–H66"], "pairs_that_the_search_drew_together": ["B65–Cu60", "H66–Cu60"]}, "outcome": "One saddle was found on the path.", "values": [{"quantity": "barrier", "definition": "The energy of the saddle less that of the path's start.", "eV": {"r²SCAN+rVV10": 0.35, "rev-vdW-DF2": 0.48, "RPBE": 0.58}, "agreement": "The slab's 2 methods with dispersion span 0.13 eV, or 37% of r²SCAN+rVV10's value.", "zero_point_term_to_add_eV": {"r²SCAN+rVV10": -0.12}}, {"quantity": "saddle's energy from the gas", "definition": "The energy of the saddle less that of the reactants apart. It's negative where the saddle lies below the gas's level.", "eV": {"r²SCAN+rVV10": 0.08, "rev-vdW-DF2": 0.37, "RPBE": 1.07}, "agreement": "The slab's 2 methods with dispersion agree on the sign, and span 0.29 eV. RPBE, without dispersion, has the same sign as r²SCAN+rVV10.", "zero_point_term_to_add_eV": {"r²SCAN+rVV10": -0.13}}, {"quantity": "reverse barrier", "definition": "The energy of the saddle less that of the path's end.", "eV": {"r²SCAN+rVV10": 0.66, "rev-vdW-DF2": 0.6, "RPBE": 0.59}, "agreement": "The slab's 2 methods with dispersion span 0.06 eV, or 9% of r²SCAN+rVV10's value.", "zero_point_term_to_add_eV": {"r²SCAN+rVV10": -0.04}}, {"quantity": "largest rise", "definition": "Each method's own largest rise from one state to a later one, between the reactants and the products, among the states that it calculated. In r²SCAN+rVV10 it's from the path's start to the saddle.", "eV": {"r²SCAN+rVV10": 0.35, "rev-vdW-DF2": 0.48, "RPBE": 1.07}, "agreement": "The slab's 2 methods with dispersion span 0.13 eV, or 37% of r²SCAN+rVV10's value.", "zero_point_term_to_add_eV": {"r²SCAN+rVV10": -0.12}}, {"quantity": "adsorption energy", "definition": "The energy of the path's start less that of the reactants apart. It's negative where the gas binds, before it reacts. Only places near the reacting sites were searched.", "eV": {"r²SCAN+rVV10": -0.27, "rev-vdW-DF2": -0.11, "RPBE": 0.5}, "agreement": "The slab's 2 methods with dispersion agree on the sign, and span 0.16 eV, or 59% of r²SCAN+rVV10's value. RPBE, without dispersion, has the opposite sign to r²SCAN+rVV10.", "zero_point_term_to_add_eV": {"r²SCAN+rVV10": -0.01}}, {"quantity": "reaction energy", "definition": "The energy of the path's end less that of the reactants apart. It's negative where the step releases energy. The product is the minimum in which this path ends, and may not be the lowest.", "eV": {"r²SCAN+rVV10": -0.59, "rev-vdW-DF2": -0.23, "RPBE": 0.48}, "agreement": "The slab's 2 methods with dispersion agree on the sign, and span 0.36 eV, or 61% of r²SCAN+rVV10's value. RPBE, without dispersion, has the opposite sign to r²SCAN+rVV10.", "zero_point_term_to_add_eV": {"r²SCAN+rVV10": -0.09}}, {"quantity": "reaction energy to the lowest product found", "definition": "The same equation's energy, to the lowest product of a separate search over sites and conformers, which a learned potential proposed and DFT relaxed. No path to that product was calculated. This case's series take this value. Its route or site, before it relaxed: over one Cu atom. In it B65 is bonded to H68, H67, H71, B69, Cu59, Cu55 and Cu54; H66 is bonded to Cu60, Cu57 and Cu61.", "eV": {"r²SCAN+rVV10": -0.64, "rev-vdW-DF2": -0.27, "RPBE": 0.44}, "agreement": "The slab's 2 methods with dispersion agree on the sign, and span 0.37 eV, or 58% of r²SCAN+rVV10's value. RPBE, without dispersion, has the opposite sign to r²SCAN+rVV10."}], "rate_constants": {"about": "log₁₀ of rates in s⁻¹ over one saddle at one site, by harmonic transition-state theory. Each takes its method's energies, and r²SCAN+rVV10's quantum vibrations of the atoms that the zero-point terms cover, with those under 50 cm⁻¹ raised to that. The spread is that of the methods with dispersion. It isn't the whole error, since tunnelling, other paths, anharmonic motion and the other atoms' entropy are left out. None is given where a barrier is too low for the theory, or from a molecule that the method binds by under 3kT. They haven't been checked against measurements, and aren't rates of growth or etching.", "tables": [{"of": "From the gas over the saddle. It's for a free site and an ideal gas at 1 Torr, and holds while adsorbed molecules mostly desorb again. None is given where they would mostly fill the site.", "rates": [{"celsius": 100, "log10_per_second": {"r²SCAN+rVV10": 2.3, "rev-vdW-DF2": -1.7, "RPBE": -11.1}, "spread_in_decades": 4.0}, {"celsius": 200, "log10_per_second": {"r²SCAN+rVV10": 2.2, "rev-vdW-DF2": -0.9, "RPBE": -8.4}, "spread_in_decades": 3.1}, {"celsius": 300, "log10_per_second": {"r²SCAN+rVV10": 2.3, "rev-vdW-DF2": -0.3, "RPBE": -6.5}, "spread_in_decades": 2.6}, {"celsius": 400, "log10_per_second": {"r²SCAN+rVV10": 2.3, "rev-vdW-DF2": 0.1, "RPBE": -5.2}, "spread_in_decades": 2.2}]}, {"of": "From the path's start over the saddle. The molecule can desorb instead, so this doesn't rank gases by how readily they react.", "rates": [{"celsius": 100, "log10_per_second": {"r²SCAN+rVV10": 9.0, "rev-vdW-DF2": 7.3, "RPBE": null}, "spread_in_decades": 1.7}, {"celsius": 200, "log10_per_second": {"r²SCAN+rVV10": 9.7, "rev-vdW-DF2": null, "RPBE": null}}, {"celsius": 300, "log10_per_second": {"r²SCAN+rVV10": 10.1, "rev-vdW-DF2": null, "RPBE": null}}, {"celsius": 400, "log10_per_second": {"r²SCAN+rVV10": 10.5, "rev-vdW-DF2": null, "RPBE": null}}]}, {"of": "Backwards from the path's end over the saddle.", "rates": [{"celsius": 100, "log10_per_second": {"r²SCAN+rVV10": 4.5, "rev-vdW-DF2": 5.3, "RPBE": 5.5}, "spread_in_decades": 0.8}, {"celsius": 200, "log10_per_second": {"r²SCAN+rVV10": 6.3, "rev-vdW-DF2": 7.0, "RPBE": 7.2}, "spread_in_decades": 0.7}, {"celsius": 300, "log10_per_second": {"r²SCAN+rVV10": 7.5, "rev-vdW-DF2": 8.1, "RPBE": 8.2}, "spread_in_decades": 0.6}, {"celsius": 400, "log10_per_second": {"r²SCAN+rVV10": 8.4, "rev-vdW-DF2": 8.9, "RPBE": 9.0}, "spread_in_decades": 0.5}]}]}, "states": {"about": "All of these are r²SCAN+rVV10's, unless a key names another method. An atom's number is its place in the cell, and a bonded neighbour is any atom within about 1.3 times the sum of the covalent radii, which at a saddle can be a mere contact. Energies count from the surface before the step, with any arriving gas far away. An imaginary wavenumber is from DFT's curvature along a direction that the optimiser's model gave, so its size is a lower limit. Stiff vibrations are the harmonic ones above 1300 cm⁻¹, of the atoms around the reacting bonds alone. Where a molecule has no bound empty level, its LUMO is a state of its box. A d band's centre is taken from 10 eV below the Fermi level to 5 eV above. The dipole is the whole cell's, and is positive where its positive end is on top.", "in_order": [{"state": "the surface before the step", "is": "a minimum", "bonded_neighbours_Å": {"Cu60": "9 Cu at 2.50 to 2.52"}, "bader_charges_e": {"Cu60": -0.03}, "work_function_eV": 4.93, "d_band_centres_from_the_fermi_level_eV": {"Cu60": -2.64}, "dipole_e_Å": 0.0}, {"state": "the arriving gas", "is": "a molecule of B₂H₆", "lengths_Å": {"B65–H66": 1.19}, "stiff_vibrations_per_cm": [1714, 1884, 2027, 2184, 2597, 2612, 2690, 2705], "bonded_neighbours_Å": {"B65": "H68 1.19, H66 1.19, H71 1.31, H67 1.31, B69 1.75", "H66": "B65 1.19"}, "bader_charges_e": {"B65": 1.89, "H66": -0.61}, "homo_lumo_gap_eV": {"r²SCAN+rVV10": 6.54}}, {"state": "the path's start", "is": "a minimum", "energy_eV": -0.27, "lengths_Å": {"B65–H66": 1.21, "B65–Cu60": 2.64, "H66–Cu60": 1.93}, "stiff_vibrations_per_cm": [1598, 1764, 1994, 2129, 2362, 2419, 2610, 2712], "bonded_neighbours_Å": {"Cu60": "9 Cu at 2.52 to 2.56", "B65": "H68 1.21, H66 1.21, H71 1.31, H67 1.34, B69 1.76", "H66": "B65 1.21"}, "bader_charges_e": {"Cu60": 0.05, "B65": 1.83, "H66": -0.6, "sum over the atoms from the gas": -0.04}, "work_function_eV": 4.47, "dipole_e_Å": 0.23}, {"state": "the saddle", "is": "a saddle", "energy_eV": 0.08, "lengths_Å": {"B65–H66": 1.59, "B65–Cu60": 2.1, "H66–Cu60": 1.61}, "imaginary_wavenumber_per_cm": 600, "stiff_vibrations_per_cm": [1400, 1552, 1571, 2038, 2165, 2202, 2589, 2689], "bonded_neighbours_Å": {"Cu60": "H66 1.61, B65 2.10, 9 Cu at 2.50 to 2.58", "B65": "H68 1.24, H71 1.36, H67 1.37, B69 1.79, Cu60 2.10, Cu56 2.21", "H66": "Cu60 1.61"}, "bader_charges_e": {"Cu60": 0.05, "B65": 1.22, "H66": -0.25, "sum over the atoms from the gas": -0.26}, "work_function_eV": 4.79, "dipole_e_Å": 0.08, "other_bonds_since_the_reactants": "Cu56–B65 and Cu56–H68 formed"}, {"state": "the path's end", "is": "a minimum", "energy_eV": -0.59, "lengths_Å": {"B65–H66": 2.87, "B65–Cu60": 2.28, "H66–Cu60": 1.76}, "stiff_vibrations_per_cm": [1518, 1686, 1952, 2108, 2232, 2587, 2689], "bonded_neighbours_Å": {"Cu60": "H66 1.76, B65 2.28, 9 Cu at 2.48 to 2.62", "B65": "H68 1.24, H71 1.32, H67 1.33, B69 1.76, Cu56 2.13, Cu57 2.14, Cu60 2.28", "H66": "Cu59 1.69, Cu55 1.73, Cu60 1.76"}, "bader_charges_e": {"Cu60": 0.13, "B65": 1.09, "H66": -0.3, "sum over the atoms from the gas": -0.46}, "work_function_eV": 4.77, "dipole_e_Å": 0.08, "other_bonds_since_the_reactants": "Cu55–H66, Cu56–B65, Cu56–H68, Cu57–B65 and Cu59–H66 formed"}]}, "structures": {"about": "Positions in Å of the reacting groups and the atoms that hold them, with the vacuum along +z. The slab is periodic in its plane, so two bonded atoms may be printed a cell apart. The minima and saddles are r²SCAN+rVV10's.", "the path's start": "Cu55 5.02 1.42 12.10; Cu56 3.75 3.64 12.19; Cu57 5.02 5.85 12.10; Cu59 7.55 1.45 12.13; Cu60 6.29 3.64 12.19; B65 5.03 3.98 14.48; H66 6.09 3.51 14.11; H67 5.03 3.79 15.81; H68 3.96 3.55 14.12; B69 5.06 5.09 15.84; H70 4.03 5.49 16.27; H71 5.05 5.29 14.53; H72 6.12 5.45 16.25", "the saddle": "Cu55 5.05 1.42 12.15; Cu56 3.72 3.66 12.21; Cu57 5.04 5.82 12.14; Cu59 7.56 1.45 12.13; Cu60 6.29 3.66 12.19; B65 5.11 3.90 13.91; H66 5.85 2.62 13.33; H67 5.57 3.31 15.06; H68 3.90 3.61 13.98; B69 5.65 4.53 15.50; H70 4.83 4.66 16.35; H71 5.24 5.15 14.44; H72 6.80 4.79 15.64", "the path's end": "Cu55 5.04 1.43 12.16; Cu56 3.73 3.65 12.23; Cu57 5.05 5.80 12.17; Cu59 7.55 1.46 12.17; Cu60 6.27 3.65 12.26; B65 4.85 4.48 13.84; H66 6.31 2.12 13.11; H67 5.82 3.99 14.59; H68 3.85 3.78 14.06; B69 5.47 4.97 15.41; H70 4.86 4.58 16.36; H71 4.71 5.60 14.53; H72 6.44 5.65 15.50"}, "run_times": ["search for the step's paths with the learned potential PET-MAD and D3(BJ) (72 atoms): 1,561 s on 16 vCPUs (AMD EPYC).", "first guesses at the step's saddles with the learned potential PET-MAD and D3(BJ) (72 atoms): 314 s on 16 vCPUs (AMD EPYC).", "searches for saddles and their ends with a learned potential, and not DFT, 3 runs (72 atoms): 15 to 80 s each on one shared H100.", "turning groups about their bonds, with no energies: 4 s on 4 vCPUs (Intel Xeon).", "relaxations with a learned potential, and not DFT, 2 runs (72 atoms): 17 to 39 s each on one shared H100.", "checks of the proposed structures with the learned potential PET-MAD and D3(BJ), 2 runs (72 atoms): 19 to 118 s each on 8 vCPUs (AMD EPYC, Intel Xeon).", "r²SCAN+rVV10 relaxation in our DFT code, with the learned potential PET-MAD choosing the steps, 8 runs (64 to 72 atoms): 60 to 461 s each on 16 vCPUs (AMD EPYC, Intel Xeon).", "r²SCAN+rVV10 single point in our DFT code, with a search for lower electronic states, 11 runs (64 to 72 atoms): 388 to 1,781 s each on 16 vCPUs (AMD EPYC, Intel Xeon, Intel Xeon 6975P-C).", "r²SCAN+rVV10 relaxation of a molecule in our DFT code, with the learned potential PET-MAD choosing the steps (8 atoms): 33 s on 8 vCPUs (Intel Xeon).", "r²SCAN+rVV10 single point of a molecule in our DFT code, with a search for lower electronic states (8 atoms): 34 s on 8 vCPUs (Intel Xeon).", "r²SCAN+rVV10 search for saddles and their ends in our DFT code, with the learned potential PET-MAD choosing the steps (72 atoms): 3,617 s on 16 vCPUs (AMD EPYC).", "search for the lowest product with the learned potential PET-MAD and D3(BJ) (72 atoms): 215 s on 16 vCPUs (Intel Xeon).", "rev-vdW-DF2 single point in our DFT code, with a search for lower electronic states, 2 runs (64 to 72 atoms): 186 to 422 s each on 16 vCPUs (AMD EPYC, Intel Xeon).", "RPBE single point in our DFT code, with a search for lower electronic states, 2 runs (64 to 72 atoms): 213 to 628 s each on 16 vCPUs (AMD EPYC, Intel Xeon).", "rev-vdW-DF2 single point of a molecule in our DFT code, with a search for lower electronic states (8 atoms): 20 s on 8 vCPUs (AMD EPYC).", "RPBE single point of a molecule in our DFT code, with a search for lower electronic states (8 atoms): 12 s on 8 vCPUs (AMD EPYC).", "rev-vdW-DF2 single points on 3 structures in our DFT code, with a search for lower electronic states (72 atoms): 1,709 s on 16 vCPUs (AMD EPYC).", "RPBE single points on 3 structures in our DFT code, with a search for lower electronic states (72 atoms): 927 s on 16 vCPUs (AMD EPYC).", "r²SCAN+rVV10 force constants by finite differences in our DFT code, 4 runs (64 to 72 atoms): 154 to 3,827 s each on 16 vCPUs (AMD EPYC, Intel Xeon).", "r²SCAN+rVV10 force constants by finite differences in our DFT code (8 atoms): 192 s on 8 vCPUs (AMD EPYC)."]}